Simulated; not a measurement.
{"formula": "Nb2OsB2", "space_group": "P4/mnc", "property": "Mössbauer parameters", "of": {"nucleus": "189Os"}, "method": {"name": "r²SCAN", "program": "dft", "known_error": "These runs use's own PAW data, which differ from the ground state's."}, "notes": ["The parameters are for atoms at rest. Velocities are for the γ ray of 36.2 keV. The coupling is eQVzz, for the ground level's tabulated quadrupole moment Q of +860 mb (Stone, IAEA, INDC(NDS)-0833, 2021).", "The isomer shift is against a source of ¹⁸⁹Ir, from the density at the nucleus by a straight line that is fitted to the measured shifts of 5 sites. So few sites, none of them in an alloy, make the known error itself unsure, and three of them are complex ions, which we calculated in salts of our own choice. We haven't compared this nucleus's calculated couplings with measured ones.", "Spin–orbit coupling is left out, which can move the gradients at and beside Os. In our tests it moved some heavy elements' by next to nothing, and Bi's in Bi₂Se₃ by over half."], "structure": {"cell": {"a": 5.899, "c": 6.864}, "sites": [["Nb", "8h", 0.1643, 0.3137, 0], ["Os", "4e", 0, 0, 0.2798], ["B", "8g", 0.114, 0.614, 0.25]], "relaxed_in": "r²SCAN", "starting_structure": "a calculated one from the Materials Project"}, "values": {"sites": {"Os": {"isomer_shift_mm_per_s": -0.59, "quadrupole_coupling_mm_per_s": -2.63, "Vzz_1e21_V_per_m2": -3.69, "asymmetry": 0, "Vzz_axis": "along c"}}}, "ground_state": {"method": "r²SCAN", "program": "dft", "energy_above_hull_meV_per_atom": 24, "magnetic_order": "none"}, "notes_on_the_results": {"notes": ["By Löwdin's projections in the DFT code, Os's d orbitals hold 6.82 electrons, and dxy + dx²−y² − (dxz + dyz)/2 − dz² is −0.19, with z along the axis of Vzz. These counts move charge from anions to cations, so they compare only between sites with like neighbours, and to about 0.03 electron. A positive imbalance makes Vzz more positive, but uneven p orbitals, which aren't counted, often outweigh it."]}, "run_times": {"this_property": ["r²SCAN single point with electric field gradients (20 atoms, 768 k-points): 1.9 min on 4 vCPUs (Intel Xeon).", "r²SCAN single point with electric field gradients on a coarser k-mesh as a check (20 atoms, 360 k-points): 20 s on 4 vCPUs (Intel Xeon).", "r²SCAN single point (20 atoms, 360 k-points): 18 s on 16 vCPUs (AMD EPYC).", "Together these used 14 vCPU-minutes."]}}